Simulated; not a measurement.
{"formula": "BaCa4Rh", "space_group": "C2/c", "property": "Bader charges", "method": {"name": "r²SCAN, with Bader's analysis of the density", "program": "our DFT code", "known_error": "In our tests on over 100 crystals, our DFT code's and VASP's mean charges of an element differed by 0.01 e in the median, and by about 0.3 e at most, in perchlorates, where our DFT code's match a calculation with all the electrons."}, "notes": ["Sites are numbered by element in the order of the structure's list, and are given only where an element's atoms differ by 0.05 e or more.", "A Bader charge is not an oxidation state: in a salt it's usually smaller, and in an alloy it also counts how the atoms share the space.", "Our own script averages the atoms' charges, and gives any maximum of the density on a bond between two like atoms of a non-metal or metalloid to those atoms."], "caution": "Some of these results are doubtful; see the notes after them.", "structure": {"cell": {"a": 17.738, "b": 6.984, "c": 7.951, "beta": 105.73}, "sites": [["Ba", "4e", 0, 0.0689, 0.25], ["Ca", "8f", 0.1063, 0.4233, 0.9534], ["Ca", "8f", 0.2094, 0.0776, 0.6675], ["Rh", "4c", 0.25, 0.25, 0]], "relaxed_in": "r²SCAN", "starting_structure": "a calculated one from the Alexandria database"}, "values": {"mean_charges_e": null}, "ground_state": {"method": "r²SCAN", "program": "our DFT code", "energy_above_hull_meV_per_atom": 41, "magnetic_order": "ferromagnetic", "kind_of_order_is_decided_in_this_method": false}, "notes_on_the_results": {"notes": ["A run for this analysis departs from the ground state's: a moment differs by 0.75 μB. So one of the two isn't converged, or they are in different states. For that reason its figures, which follow, don't count as the crystal's values.", "Bader charges, in e, as each element's mean: Ba +0.34, Ca +0.77 and Rh −3.43.", "Where an element's atoms differ, their charges by site are: Ca1 +0.48 and Ca2 +1.07.", "The atoms' regions have mean volumes, in Å³, of: Ba 50.5, Ca 29.6 and Rh 68.2.", "The remaining notes are on the crystal's structure and ground state.", "The magnetic order is undecided, since the lowest states are too close to rank with confidence. DFT often gives a metal weak moments that the real one lacks, so this one's may not be real."]}, "run_times": {"this_property": ["Our DFT code, r²SCAN single point with Bader charges, 2 runs (12 atoms, 256 k-points, spin-polarised): 2.6 to 5.5 min each on 16 vCPUs (AMD EPYC)."]}}